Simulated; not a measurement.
{"formula": "C20H36I2N4NiO2", "space_group": "P-1", "property": "Bader charges", "method": {"name": "r²SCAN+rVV10, with Bader's analysis of the density", "program": "our DFT code", "known_error": "In our tests on over 100 crystals, our DFT code's and VASP's mean charges of an element differed by 0.01 e in the median, and by about 0.3 e at most, in perchlorates, where our DFT code's match a calculation with all the electrons."}, "notes": ["Sites are numbered by element in the order of the structure's list, and are given only where an element's atoms differ by 0.05 e or more.", "A Bader charge is not an oxidation state: in a salt it's usually smaller, and in an alloy it also counts how the atoms share the space.", "Our own script averages the atoms' charges, and gives any maximum of the density on a bond between two like atoms of a non-metal or metalloid to those atoms.", "The values leave out spin–orbit coupling.", "The remaining notes are on the crystal's structure and ground state.", "In a crystal of molecules, the gap in r²SCAN+rVV10 was typically 35 to 45% narrower than by G₀W₀ in our tests."], "values": {"mean_charges_e": {"N": -1.33, "H": 0.03, "Ni": 0.54, "C": 0.34, "O": -1.14, "I": -0.43}, "charges_of_unlike_sites_e": {"H1": 0.12, "H2": 0.01, "H3": 0.0, "H4": 0.02, "H5": 0.06, "H6": 0.04, "H7": 0.04, "H8": -0.01, "H9": 0.02, "H10": 0.04, "H11": 0.12, "H12": 0.02, "H13": 0.06, "H14": -0.02, "H15": -0.01, "H16": 0.02, "H17": 0.0, "H18": 0.06, "C1": 0.85, "C2": 0.39, "C3": 0.02, "C4": 0.35, "C5": 0.38, "C6": 0.48, "C7": 0.04, "C8": -0.02, "C9": 0.5, "C10": 0.37}, "mean_basin_volumes_Å3": {"N": 10.8, "H": 6.7, "Ni": 14.1, "C": 8.7, "O": 13.5, "I": 47.6}}, "structure": {"cell": {"a": 8.153, "b": 8.681, "c": 9.336, "alpha": 72.49, "beta": 74.41, "gamma": 80.29}, "sites": [["N", "2i", 0.0053, 0.2606, 0.1358], ["N", "2i", 0.2333, 0.7225, 0.9248], ["H", "2i", 0.0421, 0.5274, 0.7785], ["H", "2i", 0.0853, 0.9825, 0.3289], ["H", "2i", 0.0944, 0.1335, 0.4155], ["H", "2i", 0.1583, 0.5299, 0.4169], ["H", "2i", 0.2349, 0.3064, 0.159], ["H", "2i", 0.2461, 0.1467, 0.0741], ["H", "2i", 0.2203, 0.7601, 0.2091], ["H", "2i", 0.2527, 0.766, 0.4846], ["H", "2i", 0.2654, 0.8948, 0.5951], ["H", "2i", 0.271, 0.3395, 0.3983], ["H", "2i", 0.353, 0.5077, 0.8549], ["H", "2i", 0.3797, 0.4901, 0.4194], ["H", "2i", 0.3849, 0.8818, 0.9433], ["H", "2i", 0.4114, 0.9607, 0.2461], ["H", "2i", 0.4119, 0.0905, 0.3568], ["H", "2i", 0.4459, 0.7241, 0.1923], ["H", "2i", 0.4543, 0.7972, 0.5019], ["H", "2i", 0.4872, 0.6872, 0.9306], ["Ni", "1a", 0, 0, 0], ["C", "2i", 0.0808, 0.8141, 0.9258], ["C", "2i", 0.0903, 0.6044, 0.8262], ["C", "2i", 0.1626, 0.0769, 0.323], ["C", "2i", 0.1733, 0.2009, 0.1668], ["C", "2i", 0.2412, 0.5931, 0.8649], ["C", "2i", 0.2813, 0.4693, 0.3686], ["C", "2i", 0.3384, 0.0003, 0.348], ["C", "2i", 0.3274, 0.8564, 0.4905], ["C", "2i", 0.3386, 0.696, 0.1565], ["C", "2i", 0.3705, 0.7519, 0.9826], ["O", "2i", 0.3249, 0.5267, 0.2053], ["I", "2i", 0.178, 0.1731, 0.7609]], "relaxed_in": "r²SCAN+rVV10", "starting_structure": "a measured one from the Crystallography Open Database"}, "ground_state": {"method": "r²SCAN+rVV10", "program": "our DFT code", "energy_above_hull_meV_per_atom": 157, "magnetic_order": "none"}, "notes_on_the_results": {"notes": ["The remaining notes are on the crystal's structure and ground state.", "Its volume ends 7% smaller than in the measured structure from which it began. The calculation leaves out thermal and zero-point expansion."]}, "run_times": {"this_property": ["Our DFT code, r²SCAN+rVV10 single point with Bader charges (65 atoms, 75 k-points): 47 s on 16 vCPUs (Intel Xeon)."]}}